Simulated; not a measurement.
{"fragment": "COOH", "formula": "CHO2", "covered_by": "Cl*, 8 in the cell, or 7.2 a nm²", "face": "Mo(321)", "about": "Part of a network of reactions for the thermal atomic layer deposition of Mo on itself. The slab was cut from the crystal at rev-vdW-DF2's lattice (a = 3.149 Å), and is 8.2 Å thick, with its lowest 45% of atoms held. It has narrow (110) terraces, between close-packed steps. In rev-vdW-DF2's tests of this slab with Cl, CO and an adatom, a finer k-mesh than the energies' moved an energy of adsorption by up to 0.02 eV (0.9%), a wider cell (where the site was the same) by 0.010 eV (0.5%), and more held layers by 0.007 eV (0.4%), where the percentages are of those energies' mean size.", "method": "Plane-wave PAW DFT in our DFT code. rev-vdW-DF2 made the structures and vibrations, from starts that learned potentials proposed, and r²SCAN+rVV10, optB88-vdW and RPBE are single points on those structures. optB88-vdW is close kin to rev-vdW-DF2, so their agreement shows little. RPBE has no dispersion, so it binds large fragments too weakly, to the slab and to each other. A star marks what is adsorbed. Energies are electronic, with no zero-point energy unless they say so. PET-MAD ran with D3 dispersion. The slab is Mo66, with its lowest 30 atoms held, in a cell of 1.11 nm² by 25 Å, with a dipole correction. Its k-mesh is 2×2 shifted for structures and 3×3 for energies, which are extrapolated from a Gaussian smearing of 0.2 eV. Each energy had a search for lower electronic states. rev-vdW-DF2's also tested for a magnet, and the other methods have spin only where it found one. In a bond or a structure the slab's atoms are marked (s) and the layer's (l), and z is from the slab's highest atom under the layer alone. Atoms count as bonded within 1.22 times the sum of their covalent radii plus 0.1 Å, and hollows of different stacking aren't told apart. Wavenumbers are with the slab held still, so by the reduced mass the stretch of a bond to one of its atoms is too low, by up to about half where that atom is much the lighter. The layer is held still too, so the stretch of a heavy atom's bond to one of its light atoms can be several times too low. The layer's copies are spectators, and whatever the equation names is added to them. Every structure has that same count, which stay whole on the slab but are arranged anew, and its energy is taken against the layer alone, as its own search arranged it, which needn't be the lowest way. What is added can squeeze the spectators into the rest of a small cell, which can cost more than on a wide face at this coverage. Only a metal atom that is added, bare or in a complex, may bond to spectators, and not if one of its ligands is their like. Any other bond to one counts as another species, and so as another step. Whether such a layer would form, or last at a process's temperature, isn't tested here.", "the_layer_alone_in_rev-vdW-DF2": {"copies_by_their_bonds": {"Cl to 2 Mo": 5, "Cl to 3 Mo": 3}}, "known_errors": ["Against 9 binding energies of H, O and small molecules on Ru, Rh and Ir, derived from measurements, the mean absolute error was 0.33 eV (29% of the mean size) in rev-vdW-DF2, 0.49 (43%) in r²SCAN+rVV10, 0.33 (29%) in optB88-vdW and 0.29 (25%) in RPBE. In rev-vdW-DF2, all of them were too strong. RPBE's error is mostly that of NH₃ and two alkanes, which it binds too weakly or not at all. In rev-vdW-DF2, 7 differences between them of over 0.2 eV (0.61 on average) were 25% off, and 100% had the right sign. So rev-vdW-DF2 missed our pass mark (0.2 eV and 25%, with differences under 50% off and 85% right in sign). Trends between faces are barely tested. No measured case had a halogen, a precursor or a large ligand, or was on Mo or a compound.", "That check is of clean faces. Among spectators only two values were checked, water's binding among O on Ru and CO's barrier to burning among O on Rh (with 0.44 of a layer, against the measured 0.5), and the mean absolute error was 0.18 eV (20% of the mean size) in rev-vdW-DF2, 0.33 (37%) in r²SCAN+rVV10, 0.18 (21%) in optB88-vdW and 0.27 (30%) in RPBE. These are too few for a pass.", "A lower arrangement may exist. A fragment that is no step's reactant has seldom had such a start.", "Of 161 random states and tops on covered faces, a search twice as long from another seed found one lower by over 0.1 eV for 29 (18%), by 1.12 eV at most, and only a higher one for 25. It found one for 1 of the 2 that had none.", "In 14 random cases with no spin in the narrower cells, VASP's r²SCAN+rVV10 gave the saddles' heights over their two ends within 0.008 eV of this program's on average (1.0% of their mean size), and 0.04 eV at worst."], "search": "The learned potential PET-MAD relaxed 68 starts, and then 32 changes to the lowest. Some were set aside, as it bonded to a spectator (6 starts); it broke up (2 starts). Another learned potential relaxed the lowest again. DFT relaxed 5 of the proposed structures.", "reaction": "2 H2O(g) + CH4(g) → COOH* + 3.5 H2(g)", "its_energy_eV": {"covered": {"rev-vdW-DF2": 0.97, "r²SCAN+rVV10": 1.04, "optB88-vdW": 0.93, "RPBE": 2.15, "range": "1.22 eV, 96% of their mean size (0.11 eV without RPBE)", "signs": "agree"}, "clean": {"rev-vdW-DF2": 0.37, "r²SCAN+rVV10": 0.41, "optB88-vdW": 0.31, "RPBE": 1.22}}, "rise_from_the_clean_face_eV": {"rev-vdW-DF2": 0.6, "r²SCAN+rVV10": 0.62, "optB88-vdW": 0.62, "RPBE": 0.93, "range": "0.33 eV, 48% of their mean size (0.02 eV without RPBE)", "signs": "agree"}, "in_rev-vdW-DF2": {"bonded": "O to 2 Mo; C to 2 Mo", "bonded_on_the_clean_face": "O to 2 Mo; C to 2 Mo", "bonds_to_the_slab_Å": {"O1–Mo(s)": [2.15, 2.19], "C2–Mo(s)": [2.14, 2.5]}, "own_bonds_Å": {"O1–C2": 1.34, "C2–O3": 1.33, "O3–H4": 0.99}, "bader_charge_e": -0.74, "bader_charges_e": {"O1": -1.09, "C2": 0.86, "O3": -1.08, "H4": 0.58}, "work_function_eV": {"the_layer_alone": 5.08, "with_it": 5.21}, "wavenumbers_cm-1": "102 171 253 296 359 473 672 683 1022 1197 1295 3356", "to_the_nearest_spectators_Å": ["H4–Cl(l) 2.23", "C2–Cl(l) 3.02", "O1–Cl(l) 3.07"], "structure_Å": "O1 0.00 0.00 1.51; C2 -0.75 -1.06 1.17; O3 -1.03 -1.80 2.24; H4 -1.59 -2.58 1.97; Mo(s) 1.34 -0.50 -0.10; Mo(s) -0.64 1.39 -0.06; Mo(s) -1.64 -1.01 -0.78; Cl(l) -2.94 -4.33 1.71; Cl(l) -3.72 -0.82 0.66; Cl(l) -1.03 2.88 1.81"}, "run_times": ["a search for a fragment's layers with the learned potential PET-MAD (84 atoms): 1,745 s on 16 vCPUs (AMD EPYC).", "anneals by molecular dynamics, and relaxations with a learned potential, and not DFT (74 atoms): 164 s on one shared H100.", "relaxations with a learned potential, and not DFT, 2 runs (74 to 78 atoms): 1 s each on one shared H100.", "rev-vdW-DF2 relaxation of a slab in our DFT code, 9 runs (74 to 78 atoms): 88 to 290 s each on 16 vCPUs (AMD EPYC, Intel Xeon).", "rev-vdW-DF2 single point on a slab in our DFT code, with a search for lower electronic states, 3 runs (74 to 78 atoms): 23 to 561 s each on 16 vCPUs (AMD EPYC).", "a search for a fragment's poses with the learned potential PET-MAD (70 atoms): 281 s on 16 vCPUs (AMD EPYC).", "a search for a fragment's poses among spectators with the learned potential PET-MAD (78 atoms): 239 s on 16 vCPUs (Intel Xeon).", "r²SCAN+rVV10 single point on a slab in our DFT code, with a search for lower electronic states, 2 runs (74 to 78 atoms): 197 to 201 s each on 16 vCPUs (AMD EPYC).", "optB88-vdW single point on a slab in our DFT code, with a search for lower electronic states, 2 runs (74 to 78 atoms): 78 to 97 s each on 16 vCPUs (AMD EPYC).", "RPBE single point on a slab in our DFT code, with a search for lower electronic states, 2 runs (74 to 78 atoms): 65 to 90 s each on 16 vCPUs (AMD EPYC, Intel Xeon).", "rev-vdW-DF2 force constants of an adsorbate by finite differences in our DFT code (78 atoms): 538 s on 16 vCPUs (Intel Xeon)."]}